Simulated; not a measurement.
{"formula": "Li4Be3(PO4)3Br", "space_group": "P-43n", "property": "large polarons", "method": {"name": "r²SCAN, by Fröhlich's model and Feynman's solution of it, from the band masses, the Born charges and the vibrations at Γ", "program": "dft", "known_error": "In our tests on six simple semiconductors and halides, the electrons' coupling lay within 20% of the value that follows from measurements in five (listed by Devreese, arXiv:cond-mat/0004497) and was half of it in CuCl (whose measured phonon we took from memory), and holes, edges of d or f bands and compounds of Pb, Bi or Po weren't tested."}, "notes": ["Spin–orbit coupling is left out. Where an edge is made of the levels of Br, other than s levels, it can change that carrier's mass severalfold, and the other values change with the mass.", "Masses are in electron masses, at the polar phonons' energy from each band edge, and α is the Fröhlich coupling. The model leaves out short-range forces, which can trap a carrier whatever its α.", "The remaining notes are on the crystal's structure and ground state.", "The gap in r²SCAN is typically 20 to 30% too narrow, by our tests."], "caution": "Some of these results are doubtful; see the notes after them.", "values": {"electron_frohlich_coupling": 1.94, "electron_polaron_binding_meV": 181, "electron_polaron_mass_m_e": 0.78, "hole_frohlich_coupling": 8.35, "hole_polaron_binding_meV": null, "hole_polaron_mass_m_e": null, "mean_longitudinal_polar_phonon_meV": 91}, "structure": {"cell": {"a": 8.07}, "sites": [["Li", "8e", 0.1828, 0.1828, 0.1828], ["Be", "6c", 0.25, 0.5, 0], ["P", "6d", 0.25, 0, 0.5], ["O", "24i", 0.0814, 0.3639, 0.6444], ["Br", "2a", 0, 0, 0]], "relaxed_in": "r²SCAN", "starting_structure": "a calculated one from the Materials Project"}, "ground_state": {"method": "r²SCAN", "program": "dft", "energy_above_hull_meV_per_atom": 0, "magnetic_order": "none"}, "notes_on_the_results": {"notes": ["ε∞ is 2.47 and ε₀ is 5.08, and 1/ε∞ − 1/ε₀, as a mean over directions, is 0.208. The longitudinal polar modes that screen most lie between 52 and 143 meV.", "Electrons, at Γ: the conductivity mass is 0.54, and α uses ⟨√m⟩² = 0.54. Summed over the polar modes, α is 1.94, and with a mean phonon of 91 meV the length √(ħ/2mω) is 8.8 Å. The polaron is bound by 181 meV, and its mass is 0.78.", "Holes, at Γ: the conductivity mass is 9.9, and α uses ⟨√m⟩² = 10, over 3 bands. Summed over the polar modes, α is 8.35, and with a mean phonon of 91 meV the length √(ħ/2mω) is 2.1 Å. The polaron is bound by 933 meV, and its mass is 480. The bands' mixing, which is left out, would make the polaron heavier. By direction and band, the masses run from about 4.4 to 20 or more, so one mass stands for them only roughly. The polaron's binding and mass count as no value, since so strongly coupled a carrier may well trap itself and hop, which a large polaron's model doesn't describe."]}, "run_times": {"this_property": ["r²SCAN DFPT Γ-point phonons, permittivity and Born charges with their ground state (46 atoms, 3×3×3 k-mesh, further k-points of its own for the field's response): 62 s on 16 vCPUs (AMD EPYC).", "r²SCAN single point with band energies (46 atoms, 3×3×3 k-mesh, bands at 49 k-points): 29 s on 16 vCPUs (AMD EPYC).", "Together these used 24 vCPU-minutes."]}}